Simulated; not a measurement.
{"formula": "MgNi2", "space_group": "P6_3/mmc", "property": "Bader charges", "method": {"name": "r²SCAN, with Bader's analysis of the density", "program": "our DFT code", "known_error": "In our tests on over 100 crystals, our DFT code's and VASP's mean charges of an element differed by 0.01 e in the median, and by about 0.3 e at most, in perchlorates, where our DFT code's match a calculation with all the electrons."}, "notes": ["A Bader charge is not an oxidation state: in a salt it's usually smaller, and in an alloy it also counts how the atoms share the space.", "Our own script averages the atoms' charges, and gives any maximum of the density on a bond between two like atoms of a non-metal or metalloid to those atoms.", "Electrons between the atoms, as in an electride, count as an atom's unless the density has a maximum there."], "caution": "The crystal's structure or ground state is in some doubt; see the notes after the results.", "structure": {"cell": {"a": 4.758, "c": 15.648}, "sites": [["Mg", "4e", 0, 0, 0.093], ["Mg", "4f", "1/3", "2/3", 0.1558], ["Ni", "4f", "1/3", "2/3", 0.6254], ["Ni", "6g", 0.5, 0, 0], ["Ni", "6h", 0.8358, 0.6716, 0.25]], "relaxed_in": "r²SCAN", "starting_structure": "a measured one from the Crystallography Open Database"}, "values": {"mean_charges_e": {"Mg": 1.59, "Ni": -0.8}, "mean_basin_volumes_Å3": {"Mg": 5.6, "Ni": 16.4}}, "ground_state": {"method": "r²SCAN", "program": "our DFT code", "energy_above_hull_meV_per_atom": 0, "magnetic_order": "ferromagnetic", "kind_of_order_is_decided_in_this_method": false}, "notes_on_the_results": {"notes": ["The remaining notes are on the crystal's structure and ground state.", "The magnetic order is undecided, since the lowest states are too close to rank with confidence. DFT often gives a metal weak moments that the real one lacks, so this one's may not be real."]}, "run_times": {"this_property": ["Our DFT code, r²SCAN single point with Bader charges (24 atoms, 484 k-points, spin-polarised): 1.8 min on 16 vCPUs (AMD EPYC)."]}}